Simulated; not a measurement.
{"formula": "WCo4Ni15", "space_group": "P4/mmm", "property": "Bader charges", "method": {"name": "r²SCAN, with Bader's analysis of the density", "program": "our DFT code", "known_error": "In our tests on over 100 crystals, our DFT code's and VASP's mean charges of an element differed by 0.01 e in the median, and by about 0.3 e at most, in perchlorates, where our DFT code's match a calculation with all the electrons."}, "notes": ["Sites are numbered by element in the order of the structure's list, and are given only where an element's atoms differ by 0.05 e or more.", "A Bader charge is not an oxidation state: in a salt it's usually smaller, and in an alloy it also counts how the atoms share the space.", "Our own script averages the atoms' charges, and gives any maximum of the density on a bond between two like atoms of a non-metal or metalloid to those atoms.", "Electrons between the atoms, as in an electride, count as an atom's unless the density has a maximum there.", "The values leave out spin–orbit coupling.", "The remaining notes are on the crystal's structure and ground state.", "r²SCAN puts the magnetic metals Cr, Fe and Co too low in energy beside many of their compounds, so one that has been made can seem unstable, most of all where that element is among its competing phases.", "r²SCAN can give a metal moments that are too large, or that the real one lacks, and can choose the wrong order."], "caution": "The crystal's structure or ground state is in some doubt; see the notes after the results.", "values": {"mean_charges_e": {"W": 0.86, "Co": 0.25, "Ni": -0.12}, "charges_of_unlike_sites_e": {"Ni1": -0.28, "Ni2": -0.09, "Ni3": -0.09, "Ni4": -0.08, "Ni5": -0.18, "Ni6": -0.08}, "mean_basin_volumes_Å3": {"W": 13.0, "Co": 10.5, "Ni": 10.8}}, "structure": {"cell": {"a": 3.523, "c": 17.524}, "sites": [["W", "1a", 0, 0, 0], ["Co", "2g", 0, 0, 0.2058], ["Co", "2g", 0, 0, 0.4012], ["Ni", "1c", 0.5, 0.5, 0], ["Ni", "2e", 0, 0.5, 0.5], ["Ni", "2h", 0.5, 0.5, 0.2031], ["Ni", "2h", 0.5, 0.5, 0.4012], ["Ni", "4i", 0, 0.5, 0.1027], ["Ni", "4i", 0, 0.5, 0.303]], "relaxed_in": "r²SCAN", "starting_structure": "a calculated one from the Alexandria database"}, "ground_state": {"method": "r²SCAN", "program": "our DFT code", "energy_above_hull_meV_per_atom": 45, "magnetic_order": "antiferromagnetic", "kind_of_order_is_decided_in_this_method": false}, "notes_on_the_results": {"notes": ["The remaining notes are on the crystal's structure and ground state.", "The magnetic order is undecided, since the lowest states are too close to rank with confidence."]}, "run_times": {"this_property": ["Our DFT code, r²SCAN single point with Bader charges (40 atoms, 484 k-points, spin-polarised): 4.9 min on 16 vCPUs (Intel Xeon)."]}}